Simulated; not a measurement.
{"formula": "BaGa4", "space_group": "I4/mmm", "property": "phonon spectrum", "method": {"name": "harmonic phonons by finite displacements in r²SCAN", "program": "The DFT code for the forces and phonopy 4.13 for the interpolation, with our own scripts for the force constants and sums", "known_error": "In our tests on crystals that r²SCAN makes metals without moments, the entropy at 298 K was typically 2% from the measured one and at worst 13% too low (13 crystals), the highest optical frequency at Γ, without any longitudinal shift, typically 4% and at worst 14% (14), and the zone's boundary wasn't tested."}, "notes": ["The force constants are from frozen waves at 10 distinct wavevectors, on a superlattice that is at least 12 Å across.", "The electrons are smeared by 0.15 eV, which weakens any anomaly that comes from the Fermi surface.", "The sums over the modes are given whether or not the crystal survives to each temperature, and leave out anharmonicity, thermal expansion and the electrons' part.", "The k-points can move a metal's low modes far: in our tests a denser mesh raised one by half in one metal, and made a large imaginary one real in another.", "An instability that the Fermi surface causes between the calculated wavevectors could be missed, as could a weak one to a uniform strain.", "The Debye temperature is that of a Debye spectrum with the same mean frequency, and can lie far from the usual one, which rests on the sound waves.", "The dispersion's lines are in the reciprocal axes of the conventional cell, and run from Γ up to the wave that doubles the primitive cell. A point with * is interpolated, which is least sure for the lowest branches, and can make a real mode imaginary.", "Wavevectors q are in the reciprocal axes of the conventional cell."], "values": {"has_imaginary_modes": false, "highest_frequency_cm-1": 205, "optical_frequencies_at_gamma_cm-1": [60, 60, 97, 105, 105, 128, 152, 152, 172, 172, 183, 191], "frequencies_at_zone_boundary_cm-1": {"q = (0, 0, 1)": [53, 53, 74, 74, 86, 86, 86, 118, 123, 132, 154, 154, 179, 179, 205], "q = (1/2, 1/2, 0)": [63, 83, 90, 96, 100, 105, 117, 118, 128, 149, 150, 165, 172, 175, 204], "q = (1/2, 0, 1/2)": [67, 73, 73, 74, 90, 94, 111, 121, 130, 152, 164, 164, 164, 170, 201]}, "dispersion_cm-1": {"(ζ, 0, 0)": {"ζ = 0": [0, 0, 0, 60, 60, 97, 105, 105, 128, 152, 152, 172, 172, 183, 191], "ζ = 1/4*": [40, 49, 70, 70, 81, 96, 99, 102, 124, 156, 157, 169, 170, 176, 195], "ζ = 1/2": [63, 70, 78, 87, 88, 92, 113, 119, 125, 158, 160, 164, 165, 170, 200], "ζ = 3/4*": [57, 66, 76, 78, 86, 92, 103, 123, 125, 136, 158, 164, 169, 174, 202], "ζ = 1": [53, 53, 74, 74, 86, 86, 86, 118, 123, 132, 154, 154, 179, 179, 205]}, "(ζ, ζ, 0)": {"ζ = 0": [0, 0, 0, 60, 60, 97, 105, 105, 128, 152, 152, 172, 172, 183, 191], "ζ = 1/8*": [29, 35, 49, 69, 73, 94, 102, 104, 127, 151, 157, 170, 173, 178, 193], "ζ = 1/4": [55, 66, 74, 90, 97, 97, 99, 101, 124, 149, 163, 166, 166, 177, 198], "ζ = 3/8*": [65, 75, 90, 92, 98, 106, 113, 120, 120, 148, 154, 162, 171, 177, 202], "ζ = 1/2": [63, 83, 90, 96, 100, 105, 117, 118, 128, 149, 150, 165, 172, 175, 204]}, "(0, 0, ζ)": {"ζ = 0": [0, 0, 0, 60, 60, 97, 105, 105, 128, 152, 152, 172, 172, 183, 191], "ζ = 1/4*": [20, 20, 29, 60, 60, 100, 103, 103, 128, 152, 152, 173, 173, 174, 196], "ζ = 1/2": [38, 38, 56, 63, 63, 97, 97, 107, 127, 153, 153, 159, 176, 176, 200], "ζ = 3/4*": [49, 49, 69, 69, 77, 91, 91, 113, 125, 143, 154, 154, 178, 178, 204], "ζ = 1": [53, 53, 74, 74, 86, 86, 86, 118, 123, 132, 154, 154, 179, 179, 205]}}, "density_of_states": {"bin_width_cm-1": 20, "percent_of_modes": [0, 1, 5, 13, 21, 12, 9, 11, 22, 2, 5]}, "mean_frequency_cm-1": 122, "mean_frequency_by_element_cm-1": {"Ba": 91, "Ga": 130}, "debye_temperature_of_the_mean_frequency_K": 234, "widest_gap_cm-1": 8, "branch_groups": [{"branches": 14, "range_cm-1": [0, 183], "kinetic_energy_percent": {"Ga": 79, "Ba": 21}}, {"branches": 1, "range_cm-1": [191, 205], "kinetic_energy_percent": {"Ga": 99}}], "zero_point_energy_meV_per_atom": 22.7, "vibrational_free_energy_meV_per_atom": {"50 K": 22, "100 K": 16, "200 K": -9, "298 K": -45, "600 K": -201, "1000 K": -468}, "vibrational_entropy_J_per_K_mol_atoms": {"50 K": 5.4, "100 K": 15.9, "200 K": 30.8, "298 K": 40.3, "600 K": 57.5, "1000 K": 70.1}, "isochoric_heat_capacity_J_per_K_mol_atoms": {"50 K": 10.7, "100 K": 19.2, "200 K": 23.2, "298 K": 24.2, "600 K": 24.7, "1000 K": 24.9}, "isochoric_specific_heat_at_298_K_J_per_g_K": 0.29, "mean_on_site_force_constant_N_per_m": {"Ba": 72, "Ga": 77}, "rms_displacement_along_one_axis_at_298_K_Å": {"Ba": 0.095, "Ga": 0.102}, "rms_displacement_along_one_axis_at_0_K_Å": {"Ba": 0.039, "Ga": 0.047}, "rms_displacement_by_axis_at_298_K_Å": {"Ba": {"c": 0.105, "perpendicular to c": 0.089}, "Ga": {"c": 0.095, "perpendicular to c": 0.106}}}, "structure": {"cell": {"a": 4.574, "c": 10.685}, "sites": [["Ba", "2a", 0, 0, 0], ["Ga", "4d", 0, 0.5, 0.25], ["Ga", "4e", 0, 0, 0.378]], "relaxed_in": "r²SCAN", "starting_structure": "a measured one from the Crystallography Open Database"}, "ground_state": {"method": "r²SCAN", "program": "dft", "energy_above_hull_meV_per_atom": 0, "magnetic_order": "none"}, "notes_on_the_results": {"notes": ["The zone's boundary is listed only where a wave doubles the cell. The softest mode there has 83% of its kinetic energy on Ga and 17% on Ba, and moves the atoms mostly perpendicular to c. Ga moves furthest."]}, "run_times": {"this_property": ["r²SCAN single point (5 atoms, 1,024 k-points): 15 s on 4 vCPUs (AMD EPYC).", "r²SCAN single point, 35 runs: from 13 s (5 atoms, 1,024 k-points) to 83 s (20 atoms, 256 k-points) on 16 vCPUs (AMD EPYC), summing to 26 min.", "phonopy, phonon spectrum and thermal properties from given force constants (5 atoms): 2 s on 4 vCPUs (AMD EPYC).", "phonopy, phonon density of states from given force constants (5 atoms): 1 s on 4 vCPUs (AMD EPYC).", "phonopy, phonon dispersion from given force constants (5 atoms): 2 s on 4 vCPUs (AMD EPYC).", "Together these used 7.0 vCPU-hours."]}}